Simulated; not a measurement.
{"formula": "K2SeBr4", "space_group": "I4/mmm", "property": "spin–orbit splittings at the band edges", "method": {"name": "r²SCAN with spin–orbit coupling", "program": "dft", "known_error": "In our tests on 11 semiconductors with no atom heavier than tellurium, r²SCAN's split-off energies were typically 5% under the measured ones (in Carrier and Wei, arXiv:cond-mat/0403409), while its gaps are usually too narrow, and its spin splittings have had only one test against measurement (Sakano et al., arXiv:1205.3005)."}, "notes": ["The bands, and so the gap, were made self-consistent with spin–orbit coupling, with no atom moved.", "The crystal has an inversion, which with time reversal keeps every level twofold, so no band's spins are split.", "Coordinates of k are in the reciprocal axes of the conventional cell.", "The remaining notes are on the crystal's structure and ground state.", "The gap of a halide in r²SCAN+rVV10 is typically 25 to 35% too narrow, by our tests."], "structure": {"cell": {"a": 7.454, "c": 8.391}, "sites": [["K", "4d", 0, 0.5, 0.25], ["Se", "2a", 0, 0, 0], ["Br", "8h", 0.2476, 0.2476, 0]], "relaxed_in": "r²SCAN+rVV10", "starting_structure": "a calculated one from the Alexandria database"}, "values": {"r²SCAN_gap_without_the_coupling_eV": 1.98, "r²SCAN_gap_with_the_coupling_eV": 1.98, "valence_top_at": "zone-boundary point k = (0.5, 0.5, 0.5)", "conduction_bottom_at": "near k = (0.51, 0, 0.01)", "valence_spin_splitting_meV": 0, "valence_spin_splitting_coefficient_α_eV_Å": 0, "conduction_spin_splitting_meV": 0, "conduction_spin_splitting_coefficient_α_eV_Å": 0}, "ground_state": {"method": "r²SCAN+rVV10", "program": "dft", "energy_above_hull_meV_per_atom": 33, "magnetic_order": "none"}, "notes_on_the_results": {"notes": ["Without the coupling, neither edge is a threefold level that lies clear of the other bands, so no split-off energy is given."]}, "run_times": {"this_property": ["r²SCAN single point, 2 runs (7 atoms): 4 s (45 k-points) and 6 s (192 k-points) on 4 vCPUs (AMD EPYC).", "r²SCAN single point with band energies, 3 runs (7 atoms, 45 k-points): from 5 s (bands at 15 k-points) to 8 s (bands at 28 k-points) on 4 vCPUs, summing to 20 s.", "r²SCAN+SOC single point with band energies (7 atoms, 45 k-points, with a search for the band edges over many further k-points): 6 s on 16 vCPUs (AMD EPYC).", "Together these used 3.6 vCPU-minutes."]}}